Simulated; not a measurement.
{"formula": "Sr2ScSbO6", "space_group": "I4/m", "property": "orbital make-up of the electronic states", "method": {"name": "r²SCAN, with Löwdin's projections of the states", "program": "our DFT code", "known_error": "In our tests on 61 crystals, our DFT code and VASP agreed within 0.05 eV on a centre and 1 point on a share nine times in ten, but another choice of orbitals often changes a share by 10 to 60% of itself, and typically moves a centre by 0.1 eV, or by 0.3 for an early metal's d and 0.7 for a metal's p."}, "notes": ["Our DFT code projects the states on free atoms' orbitals, made orthogonal by Löwdin's method, and our own script averages over energy, so counts and shares are approximate.", "A shell's centre is the mean energy of the middle 80% of its filled states, over all its element's atoms, and its marks are the means around their 10% and 90% points. Its count includes its share of the bonds, so a formally empty shell has one too.", "What a shell has below the lowest energy that is counted, as in the 2s bands of N, O and F, is left out, so its count can be short.", "Energies are from the valence-band top, and states are counted down to −12 eV, or −17 for Sb 5s. A shell may have gaps between its marks, so its centre is a mean and needn't be a level. Weight in a distant band can pull a mark far out, and the centre too.", "The shares of the highest filled and the lowest empty state are means over any states that are degenerate with them. Those within 0.3 eV can differ, since a flatter band nearby can outweigh that state.", "The rest of the states lies in shells that aren't named, such as most elements' outer s, or in no orbital, as between the atoms. Most metals' empty p shells aren't projected on, so their neighbours' counts and shares take in part of that weight.", "The empty d shell of Sr is projected on for the shares, and not for the counts.", "The d shells of Sr and Sc are wide enough to take in part of the neighbours' states, so their weight in the filled states can be too high.", "These states are calculated without spin–orbit coupling, which would split Sb 5p.", "The remaining notes are on the crystal's structure and ground state.", "The gap in r²SCAN is typically 20 to 30% too narrow, by our tests."], "values": {"filled_shells": {"Sc 3d": {"electrons_per_atom": 1.3, "centre_eV": -2.54, "lower_mark_eV": -4.7, "upper_mark_eV": -1.2}, "Sb 5s": {"electrons_per_atom": 0.6, "centre_eV": -7.43, "lower_mark_eV": -7.7, "upper_mark_eV": -7.3}, "Sb 5p": {"electrons_per_atom": 1.0, "centre_eV": -4.26, "lower_mark_eV": -4.7, "upper_mark_eV": -3.5}, "O 2p": {"electrons_per_atom": 5.2, "centre_eV": -1.84, "lower_mark_eV": -4.4, "upper_mark_eV": -0.5}}, "shares_within_0.3_eV_of_the_valence_band_top_percent": {"O 2p": 96, "Sr 4d": 2, "the rest": 1}, "shares_within_0.3_eV_of_the_conduction_band_bottom_percent": {"Sc 3d": 40, "Sb 5s": 31, "O 2p": 16, "Sr 4d": 1, "the rest": 12}, "shares_of_the_highest_filled_state_percent": {"O 2p": 97, "Sr 4d": 2, "the rest": 1}, "shares_of_the_lowest_empty_state_percent": {"Sc 3d": 41, "Sb 5s": 31, "O 2p": 14, "Sr 4d": 1, "the rest": 12}}, "structure": {"cell": {"a": 5.662, "c": 8.126}, "sites": [["Sr", "4d", 0, 0.5, 0.25], ["Sc", "2a", 0, 0, 0], ["Sb", "2b", 0, 0, 0.5], ["O", "4e", 0, 0, 0.2562], ["O", "8h", 0.2138, 0.2997, 0]], "relaxed_in": "r²SCAN", "starting_structure": "a calculated one from the Open Quantum Materials Database"}, "ground_state": {"method": "r²SCAN", "program": "our DFT code", "energy_above_hull_meV_per_atom": 0, "magnetic_order": "none"}, "run_times": {"this_property": ["Our DFT code, r²SCAN single point with density of states, 2 runs (10 atoms, 6×6×6 k-mesh, 14×14×14 k-mesh for the density of states): 16 to 18 s each on 16 vCPUs (AMD EPYC).", "Of these, the runs added for the analysis of the shells (methods run: r²SCAN) used 4.8 vCPU-minutes.", "Of these, the runs added for the analysis of the band edges (methods run: r²SCAN) used 4.3 vCPU-minutes.", "A calculation may also rest on runs that weren't added for it."]}}